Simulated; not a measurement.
{"formula": "HfTi3Ni2", "space_group": "Cmcm", "property": "magnetic ground state among collinear orders", "method": {"name": "r²SCAN", "program": "dft", "known_error": "On metals with no moment on V to Ni or in an f shell in our tests, it told rightly whether a magnet has a net moment or is an antiferromagnet in 4 of 7, gave moments to 7 of 18 that have no magnetic order, and made weak magnets' moments several times too large. Its competing phases and elements may have used any of our builds. Put on one zero, their energies agreed within 0.13 meV per atom in nine of ten, but about one magnetic run in fifty ended in another state."}, "notes": ["The moments are spins alone, and a site's is that within a sphere whose radius is about 0.4 of its atom's shortest bond.", "A label such as Ti1 counts that element's sites, in the structure's order.", "The values with spin–orbit coupling rest on a further run, with no atom moved and the spins started along c. All the others leave it out."], "caution": "Some of these results are doubtful; see the notes after them.", "values": {"magnetic_order": "ferrimagnetic", "kind_of_order_is_decided_in_this_method": true, "net_moment_μB_per_formula_unit": 0.54, "magnetisation_T": 0.068, "site_moments_μB": {"Hf": -0.12, "Ti1": -0.37, "Ti2": 0.45, "Ni": -0.06}, "spin_polarisation_at_fermi_level_percent": -2, "with_spin_orbit": {"sizes_of_spin_moments_μB": {"Ti": 0.43}, "net_spin_moment_μB_per_formula_unit": 0.57}, "without_it_on_the_same_k_points": {"sizes_of_spin_moments_μB": {"Ti": 0.43}, "net_spin_moment_μB_per_formula_unit": 0.57}, "list_of_orders": [{"order": "the ground state's order (spins opposed in all of the Ti1–Ti2 pairs at 3.02 Å)", "energy_meV_per_magnetic_atom": 0}, {"order": "no moments", "energy_meV_per_magnetic_atom": 14.4}]}, "structure": {"cell": {"a": 9.079, "b": 8.226, "c": 4.982}, "sites": [["Hf", "4c", 0, 0.0937, 0.25], ["Ti", "4c", 0, 0.4298, 0.25], ["Ti", "8g", 0.1551, 0.7539, 0.25], ["Ni", "8e", 0.2566, 0, 0]], "relaxed_in": "r²SCAN", "starting_structure": "a calculated one from the Alexandria database"}, "ground_state": {"method": "r²SCAN", "program": "dft", "energy_above_hull_meV_per_atom": 35}, "notes_on_the_results": {"notes": ["By their coarse meshes of k-points, the list's energies can be several meV off.", "The polarisation is averaged over about 0.1 eV, and is negative since it favours the minority spin.", "Spins are parallel out to 2.82 Å, and opposed in all of the Ti1–Ti2 pairs at 3.02 Å and in none of the Ti2–Ti2 pairs at 3.03 Å. DFT often gives a metal weak moments that the real one lacks, so this one's may not be real.", "This is the lowest state found from 23 collinear starts. The list's distances and energies, per Ti, are from rougher runs with fewer k-points, on the structure relaxed from parallel spins. Some spins of a parallel start turned over by themselves, so there is no relaxed parallel state to compare with."]}}